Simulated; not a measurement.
{"formula": "Zn2Ni11O13", "space_group": "Immm", "property": "magnetic ground state among collinear orders", "method": {"name": "r²SCAN+U (U = 2.4 eV on Ni)", "program": "dft", "known_error": "On oxides and halides with a U in our tests, it told rightly whether a magnet has a net moment or is an antiferromagnet in 158 of 184, missed measured ordered moments by 0.3 μB on average, and gave an order to 10 of 11 that really have none. Its competing phases and elements may have used any of our builds. Put on one zero, their energies agreed within 0.13 meV per atom in nine of ten, but about one magnetic run in fifty ended in another state."}, "notes": ["The moments are spins alone, and a site's is that within a sphere whose radius is about 0.4 of its atom's shortest bond.", "A label such as Ni1 counts that element's sites, in the structure's order.", "In our tests on oxides of divalent Mn or Ni, the gap in r²SCAN with a U was mostly too narrow, by up to 1.8 eV."], "caution": "Some of these results are doubtful; see the notes after them.", "values": {"magnetic_order": "antiferromagnetic", "kind_of_order_is_decided_in_this_method": true, "net_moment_μB_per_formula_unit": 0.0, "site_moments_μB": {"Ni1": [1.66, -1.66], "Ni2": [1.67, -1.67], "Ni3": [1.67, -1.67], "Ni4": [1.66, -1.66], "Ni5": [1.66, -1.66], "Ni6": [1.66, -1.66]}, "list_of_orders": [{"order": "the ground state's order (spins opposed in none of the Ni5–Ni6 pairs at 2.97 Å, half of the Ni2–Ni6 pairs at 2.97 Å, none of the Ni4–Ni5 pairs at 3.00 Å, all of the Ni1–Ni2 pairs at 4.20 Å, all of the Ni3–Ni4 pairs at 4.20 Å, all of the Ni5–Ni6 pairs at 4.20 Å and all of the Ni2–Ni3 pairs at 5.97 Å)", "energy_meV_per_magnetic_atom": -94}, {"order": "spins opposed in none of the Ni5–Ni6 pairs at 2.97 Å, half of the Ni2–Ni6 pairs at 2.97 Å, none of the Ni4–Ni5 pairs at 3.00 Å, all of the Ni1–Ni2 pairs at 4.20 Å, all of the Ni3–Ni4 pairs at 4.20 Å, all of the Ni5–Ni6 pairs at 4.20 Å and none of the Ni2–Ni3 pairs at 5.97 Å", "energy_meV_per_magnetic_atom": -94}, {"order": "spins opposed in none of the Ni5–Ni6 pairs at 2.97 Å, half of the Ni2–Ni6 pairs at 2.97 Å, all of the Ni4–Ni5 pairs at 3.00 Å, all of the Ni1–Ni2 pairs at 4.20 Å, all of the Ni3–Ni4 pairs at 4.20 Å, all of the Ni5–Ni6 pairs at 4.20 Å and all of the Ni2–Ni3 pairs at 5.97 Å", "energy_meV_per_magnetic_atom": -81}, {"order": "parallel spins", "energy_meV_per_magnetic_atom": 0}]}, "structure": {"cell": {"a": 2.967, "b": 4.193, "c": 38.604}, "sites": [["Zn", "4i", 0, 0, 0.1537], ["Ni", "2a", 0, 0, 0], ["Ni", "4i", 0, 0, 0.0764], ["Ni", "4i", 0, 0, 0.231], ["Ni", "4i", 0, 0, 0.3076], ["Ni", "4i", 0, 0, 0.3851], ["Ni", "4i", 0, 0, 0.4617], ["O", "2d", 0.5, 0, 0.5], ["O", "4j", 0.5, 0, 0.0382], ["O", "4j", 0.5, 0, 0.1144], ["O", "4j", 0.5, 0, 0.193], ["O", "4j", 0.5, 0, 0.2694], ["O", "4j", 0.5, 0, 0.3463], ["O", "4j", 0.5, 0, 0.4234]], "relaxed_in": "r²SCAN+U (U = 2.4 eV on Ni)", "starting_structure": "a calculated one from the Materials Project"}, "ground_state": {"method": "r²SCAN+U", "program": "dft", "energy_above_hull_meV_per_atom": 18}, "notes_on_the_results": {"notes": ["By their coarse meshes of k-points, the list's energies can be several meV off.", "Spins are opposed in half of the Ni2–Ni6 pairs at 2.96 Å and in 2/3 of the Ni3–Ni3 pairs at 2.96 Å. The pairs that O bridges at over 140° are Ni–O–Ni at 4.19 Å (179 to 180°) and 4.21 Å (180°), all opposed.", "This is the lowest state found from 54 collinear starts. The list's distances and energies, per Ni, are from rougher runs with fewer k-points, on the structure relaxed from parallel spins. With the two compared states relaxed and with the full k-points, this state lies 95 meV per Ni below parallel spins. The list leaves out further states, from −80 up."]}}